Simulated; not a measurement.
{"formula": "RbCuMn2Cl7", "space_group": "I-4m2", "property": "relaxed structure and formation energy", "method": {"name": "r²SCAN+U (U = 1.7 eV on Mn)", "program": "dft", "known_error": "On oxides and halides with a U in our tests, it missed measured formation enthalpies by 0.03 eV per atom and volumes by 1% on average. Its competing phases and elements may have used any of our builds. Put on one zero, their energies agreed within 0.13 meV per atom in nine of ten, but about one magnetic run in fifty ended in another state."}, "notes": ["A learned potential took the relaxation's first steps, and DFT finished it. No distortion of lower symmetry was looked for, except any that an order of spins or orbitals brings, so the crystal may be unstable against one.", "The hull is built from a list of measured and predicted phases of these elements, in the same method. Most of those were relaxed by a learned potential and then loosely by DFT, which in a few left the potential's cell as it was.", "The energies of the metals with a U, and of O₂, F₂ and Cl₂, each have a shift that is fitted to measured formation enthalpies.", "The states at the Fermi level are averaged over about 0.1 eV.", "A label such as Cl1 counts that element's sites, in the structure's order.", "The formation energy is relative to bcc Rb, fcc Cu, Mn's fitted energy and Cl₂'s fitted energy.", "Our list of phases has no other structure of this formula, so none was compared.", "r²SCAN binds monovalent Cu in halides too weakly against divalent Cu and the metal, by 0.3 to 0.5 eV for each Cu atom in our tests against measurement. So it makes the real CuCl, CuBr and CuI unstable, and halides with less Cu too stable.", "r²SCAN+U can choose the wrong magnetic order, or give one to a crystal that really has none."], "caution": "Some of these results are doubtful; see the notes after them.", "structure": {"cell": {"a": 5.052, "c": 20.339}, "sites": [["Rb", "2a", 0, 0, 0], ["Cu", "2c", 0, 0.5, 0.25], ["Mn", "4e", 0, 0, 0.3752], ["Cl", "2b", 0, 0, 0.5], ["Cl", "4e", 0, 0, 0.255], ["Cl", "4f", 0, 0.5, 0.1349], ["Cl", "4f", 0, 0.5, 0.6126]], "relaxed_in": "r²SCAN+U (U = 1.7 eV on Mn)", "before_relaxation": {"source": "a calculated one from the Alexandria database", "space_group": "I-4m2", "cell": {"a": 4.97, "c": 20.892}, "sites": [["Rb", "2a", 0, 0, 0], ["Cu", "2c", 0, 0.5, 0.25], ["Mn", "4e", 0, 0, 0.3782], ["Cl", "2b", 0, 0, 0.5], ["Cl", "4e", 0, 0, 0.2634], ["Cl", "4f", 0, 0.5, 0.1235], ["Cl", "4f", 0, 0.5, 0.6127]]}}, "values": {"formation_energy_eV_per_atom": -1.451, "energy_above_hull_meV_per_atom": 70, "band_gap_eV": 0.0, "states_at_fermi_level_per_eV_per_atom": 0.24, "unenhanced_sommerfeld_coefficient_mJ_per_K2_per_mol_of_atoms": 0.56, "density_g_per_cm3": 3.24, "volume_Å3_per_atom": 23.6, "magnetic_order": "ferrimagnetic", "kind_of_order_is_decided_in_this_method": false, "net_moment_μB_per_formula_unit": 9.0, "dimensions_of_bonding": 3, "is_polar": false, "nearest_neighbours_Å": {"Cu–Cl": 2.34, "Mn–Cl": 2.44, "Rb–Cl": 3.41}, "neighbours": {"Rb": "12 Cl (4 at 3.41, 4 at 3.57 and 4 at 3.73 Å) [RbCl₁₂ cuboctahedron]", "Cu": "6 Cl (2 at 2.34 and 4 at 2.53 Å) [CuCl₆ octahedron]", "Mn": "6 Cl (1 at 2.44, 2 at 2.53 and 3 at 2.54 Å) [MnCl₆ octahedron, angles 84 to 96°]", "Cl1": "2 Mn at 2.54 Å (180° apart) and 4 Rb at 3.57 Å", "Cl2": "1 Mn at 2.44 Å and 2 Cu at 2.53 Å", "Cl3": "1 Cu at 2.34 Å, 2 Mn at 2.53 Å and 2 Rb at 3.73 Å", "Cl4": "2 Mn at 2.54 Å (169° apart) and 2 Rb at 3.41 Å"}, "shortest_distances_of_other_pairs_Å": {"Cu–Mn": 3.59}, "lowest_mixture_of_other_formulas": [{"formula": "RbMnCl3", "space_group": "P6_3/mmc", "share_of_atoms": 0.455, "formation_energy_eV_per_atom": -1.923, "structure_is_from": "the Materials Project"}, {"formula": "CuCl2", "space_group": "C2/m", "share_of_atoms": 0.273, "formation_energy_eV_per_atom": -0.739, "structure_is_from": "the Materials Project"}, {"formula": "MnCl2", "space_group": "R-3m", "share_of_atoms": 0.273, "formation_energy_eV_per_atom": -1.637, "structure_is_from": "the Materials Project"}], "energy_above_that_mixture_meV_per_atom": 70}, "notes_on_the_results": {"notes": ["Through its 6 Cl, Cu shares edges with 4 Mn, and corners with 4 Cu (Cu–Cl–Cu 175°). Through its 6 Cl, Mn shares edges with 2 Cu, and corners with 5 Mn (Mn–Cl–Mn 169 to 180°). That count leaves out Rb.", "The magnetic order is undecided, since the lowest states are too close to rank with confidence.", "Occupations of the d shells' natural orbitals, out of 1 for each spin, with U = 1.7 eV on Mn: Mn, majority 1.00 × 3, 0.99, 0.97 and minority 0.10, 0.08, 0.03 × 2, 0.02.", "The electrons with a U may settle in several states, and this is the lowest that a search found in this cell.", "Its Fermi level lies about 0.5 eV below a gap of about 3.0 eV, with 1 hole between them for every 11 atoms.", "The crystal comes out as a metal with its U, which suits insulators: a U favours moments, and an order of charges or orbitals that would open a gap can be missed."]}, "run_times": {"relaxation_and_ground_state": ["The learned potential PET-OMat, first guess at the structure, which DFT may not use (11 atoms): 8 s on 4 vCPUs (AMD EPYC).", "r²SCAN+U single point, 11 runs (spin-polarised): from 8 s (11 atoms, 25 k-points, light settings) to 49 s (11 atoms, 200 k-points, light settings) on 4 vCPUs (Intel Xeon), summing to 5.0 min.", "r²SCAN+U single point, 9 runs (spin-polarised): from 12 s (11 atoms, 392 k-points) to 1.8 min (44 atoms, 72 k-points, light settings) on 16 vCPUs, summing to 5.2 min.", "r²SCAN+U search for the lowest filling of the orbitals, 2 runs (11 atoms, 9 k-points, spin-polarised, light settings): 14 to 29 s each on 4 vCPUs (Intel Xeon).", "r²SCAN+U relaxation, 2 runs (spin-polarised): 27 s (11 atoms, 144 k-points, 7 steps) and 40 s (22 atoms, 72 k-points, 5 steps) on 16 vCPUs (Intel Xeon).", "r²SCAN+U single point with band energies, 2 runs (11 atoms, 392 k-points, spin-polarised): 25 s (bands at 11 k-points) and 47 s (bands at 87 k-points) on 16 vCPUs (Intel Xeon).", "Together these used 2.4 vCPU-hours."]}}